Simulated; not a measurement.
{"formula": "Re2P", "space_group": "Pnma", "property": "relaxed structure and ground state", "method": {"name": "B3LYP", "program": "dft", "in_general": "The crystal is relaxed with density functional theory in a plane-wave PAW code, using B3LYP, a hybrid functional that was fitted to molecules, with a fifth of exact exchange, with spin. DFT starts from a learned potential's guess (PET-MAD or PET-OMat) where that lies near the starting structure, and from the starting structure too where the guess goes far. A few collinear magnetic orders are tried wherever a moment survives, and the relaxation keeps the starting symmetry unless such an order lowers it. All this is at 0 K, for perfectly ordered crystals, without zero-point energy, spin–orbit coupling, a Hubbard U or long-range dispersion forces. Here r²SCAN relaxes each crystal first and searches its magnetic orders. B3LYP then relaxes it again on a coarser k-mesh, and its energy is corrected to the usual mesh by the change that r²SCAN shows between the two. In HSE06, where we tested it, that leaves an error of about 2 meV per atom in an insulator, and up to 20 in a metal. Where both functionals give a crystal no moments and a gap of over 0.15 eV, and r²SCAN shows that the coarser mesh displaces its structure, that is corrected in the same way."}, "notes": ["B3LYP began from r²SCAN's result, and ran on a coarser k-mesh. Its energy is corrected to the usual mesh by the change that r²SCAN shows between the two, which in a metal leaves it uncertain by 5 to 20 meV per atom."], "structure": {"cell": {"a": 5.553, "b": 2.981, "c": 10.185}, "sites": [["Re", "4c", 0.1495, 0.25, 0.2121], ["Re", "4c", 0.175, 0.25, 0.935], ["P", "4c", 0.1001, 0.25, 0.6018]], "relaxed_in": "B3LYP", "starting_structure": "a measured one from the Crystallography Open Database", "before_relaxation": {"space_group": "Pnma", "cell": {"a": 5.54, "b": 2.939, "c": 10.04}, "sites": [["Re", "4c", 0.148, 0.25, 0.215], ["Re", "4c", 0.1705, 0.25, 0.9345], ["P", "4c", 0.105, 0.25, 0.61]]}}, "values": {"volume_Å3_per_atom": 14.05, "density_g_per_cm3": 15.89, "formation_energy_eV_per_atom": -0.22, "band_gap_eV": 0.0, "magnetic_order": "none"}, "measured": ["Measured at an unlisted temperature: a = 5.540 Å, b = 2.939 Å and c = 10.040 Å (Wyckoff, Crystal Structures, volume 1, 1963; COD 9009204). The relaxed volume is 3.1% larger. In the measured cell, the relaxed fractional coordinates put every atom within 0.09 Å of its measured place."], "notes_on_the_results": {"notes": ["Relaxed Re₂P: space group Pnma, 12 atoms in the primitive cell, 14.05 Å³ per atom, 15.89 g/cm³", "Neighbours: Re1 has 4 P (2 at 2.33 and 2 at 2.78 Å, the nearest two 80° apart) and 9 Re at 2.78 to 2.98 Å. Re2 has 3 P (1 at 2.39 and 2 at 2.58 Å) and 9 Re at 2.78 to 2.98 Å [1 more P at 3.21 Å]. P has 7 Re at 2.33 to 2.78 Å and 2 P at 2.79 Å.", "Formation energy: −0.220 eV per atom, from hcp Re (space group P6_3/mmc) and black P (space group Cmce; measured enthalpies usually start from red P or else from white P, which lies higher).", "Magnetism: no moments. No lower state with moments came from a search in r²SCAN, or from a start with high spins in B3LYP.", "r²SCAN had relaxed the crystal to 13.64 Å³ per atom.", "Band gap (B3LYP): none, so it is a metal."]}, "run_times": {"this_calculation": ["r²SCAN single point, 6 runs (12 atoms): from 6 s (72 k-points) to 19 s (210 k-points, spin-polarised, light settings) on 4 vCPUs (AMD EPYC), summing to 80 s.", "r²SCAN single point (12 atoms, 546 k-points): 8 s on 16 vCPUs (AMD EPYC).", "r²SCAN relaxation (12 atoms, 240 k-points, 7 steps): 9 s on 16 vCPUs (AMD EPYC).", "B3LYP single point, 3 runs (12 atoms, 72 k-points): from 1.8 min to 4.9 min (both of those: spin-polarised) on 16 vCPUs (AMD EPYC), summing to 8.7 min.", "B3LYP relaxation (12 atoms, 72 k-points, 7 steps): 12 min on 16 vCPUs (Intel Xeon).", "Together these used 5.6 vCPU-hours."]}}